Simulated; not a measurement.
{"formula": "NaClO3", "space_group": "P2_13", "property": "the elastic constants, and the bulk, shear and Young's moduli", "method": {"name": "small strains, starting from the crystal as relaxed in LAK", "program": "VASP 6.6.1", "run_in": "LAK", "as_run": ["VASP strained the relaxed crystal, in LAK."], "in_general": "The cell is strained slightly along each independent direction, its atoms are relaxed, and the elastic constants are read from the stresses, in the ground state's own method and magnetic order. The moduli are Hill's means for a dense polycrystal at 0 K. They say how a perfect crystal gives at first, and nothing of when it yields or breaks. Our DFT code, VASP or ABINIT gives the forces and stresses, and our own scripts fit the constants to them. Outside our DFT code they also relax the atoms, and they correct VASP's stress for its cutoff."}, "notes": ["VASP strained the relaxed crystal, in LAK."], "structure": {"cell": {"a": 6.459}, "sites": [["Na", "4a", 0.0678, 0.0678, 0.0678], ["Cl", "4a", 0.4153, 0.4153, 0.4153], ["O", "12b", 0.0013, 0.2003, 0.4039]], "relaxed_in": "LAK", "starting_structure": "a measured one from the Crystallography Open Database"}, "values": {"bulk_modulus_in_GPa": 39, "shear_modulus_in_GPa": 19, "Young's_modulus_in_GPa": 49}, "notes_on_the_results": {"notes": ["Elastic constants in GPa (atoms relaxed under strains of about 1%): C₁₁ = 74.0, C₁₂ = 21.3, C₄₄ = 15.3.", "A polycrystal, by Hill's mean: bulk modulus 38.9 GPa, shear modulus 19.1 GPa, Young's modulus 49.2 GPa, Poisson's ratio 0.29."]}, "run_times": {"this_calculation": ["The learned potential PET-OMat, finite-difference Hessian to precondition DFT's relaxation, 3 runs (20 atoms): 12 to 13 s each on 4 vCPUs (Intel Xeon), summing to 37 s.", "VASP, LAK relaxation in a fixed cell for the elastic constants, 3 runs (20 atoms, 5×5×5 k-mesh): from 19 min (4 steps) to 27 min (12 steps) on 16 vCPUs, summing to 70 min.", "Together these used 19 vCPU-hours."]}}